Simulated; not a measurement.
{"formula": "MnGeO3", "space_group": "C2/c", "property": "refractive index and optical absorption", "method": {"name": "r²SCAN+U by independent particles, moved to HSE06's gap, without excitons, local fields, phonons or spin–orbit coupling", "program": "dft", "known_error": "We have no test on magnets, and in our tests on 54 other crystals with direct gaps over 1.2 eV, it missed the refractive index measured below the gap by 3% on average."}, "notes": ["In a magnet one shift for all transitions is crude, and those within an ion's own shell, which colour many such crystals, are missing.", "The onsets share the error of HSE06's gap. In our tests on eight chalcogenides of divalent manganese, HSE06 missed the measured gap by 0.3 eV on average, and was about 1 eV too narrow in the one oxide.", "The remaining notes are on the crystal's structure and ground state.", "In our tests on oxides of divalent Mn or Ni, the gap in r²SCAN with a U was mostly too narrow, by up to 1.8 eV.", "r²SCAN+U can choose the wrong magnetic order, or give one to a crystal that really has none."], "structure": {"cell": {"a": 9.942, "b": 9.283, "c": 5.272, "beta": 101.61}, "sites": [["Mn", "4e", 0, 0.0955, 0.25], ["Mn", "4e", 0, 0.7239, 0.25], ["Ge", "8f", 0.2018, 0.4082, 0.2823], ["O", "8f", 0.1194, 0.0918, 0.6421], ["O", "8f", 0.1198, 0.2617, 0.1233], ["O", "8f", 0.1434, 0.4376, 0.5807]], "relaxed_in": "r²SCAN+U (U = 1.7 eV on Mn)", "starting_structure": "a calculated one from the Materials Project"}, "values": {"refractive_index_at_long_wavelengths": 1.87, "electronic_permittivity": 3.5, "refractive_index_at_589_nm": 1.91, "refractive_index_at_589_nm_by_polarisation": {"at 39° from c": 1.9, "along b": 1.91, "at 50° from a": 1.93}, "birefringence_at_long_wavelengths": 0.035, "birefringence_at_589_nm": 0.036, "abbe_number": 28, "onset_of_direct_absorption_at_1_per_μm_eV": 3.47, "onset_above_band_gap_eV": 0.86, "onset_of_direct_absorption_at_10_per_μm_eV": 4.7, "direct_absorption_at_589_nm_per_μm": 0, "efficiency_of_an_ideal_solar_cell_0.5_μm_thick_by_direct_absorption_percent": 1.6}, "measured": ["Measured on MnGeO3 (orthopyroxene (enstatite type), Pbca): refractive index 1.833 (single crystal, at 589 nm, middle principal value).", "Measured on MnGeO3 (orthopyroxene (enstatite type), Pbca): refractive index 1.826 (single crystal, at 589 nm, least principal value).", "Measured on MnGeO3 (orthopyroxene (enstatite type), Pbca): refractive index 1.834 (single crystal, at 589 nm, greatest principal value)."], "ground_state": {"method": "r²SCAN+U", "program": "dft", "energy_above_hull_meV_per_atom": 0, "magnetic_order": "antiferromagnetic"}, "notes_on_the_results": {"notes": ["Every transition is moved up by 0.98 eV, which makes the least direct gap 2.85 eV, as in HSE06. The band gap in HSE06 is 2.61 eV, and without phonons nothing is absorbed between the two.", "The transition across r²SCAN+U's least direct gap, at Γ, is forbidden or nearly so: its Kane energy 2|p|²/m is under 0.01 eV. The first transition at that point whose mean Kane energy is 1 eV or more lies 2.33 eV higher.", "Direct absorption that is under 1 per μm, but can still matter in a thick piece, begins at the least direct gap of 2.85 eV.", "Some polarisation reaches 1 per μm at 3.37 eV, and at 3.65 eV all of them do, a spread of 0.28 eV. The first polarisation lies at 38° from c and the last at 42° from a, 82° apart.", "Up to 10 eV, the mean ε₂, smoothed, has peaks of 1.8 at 6.2 eV and 3.2 at 8.8 eV.", "Sunlight (AM1.5G) offers 4.9 mA/cm² above the band gap of 2.61 eV, of which a film 500 nm thick on a mirror, with no reflection at its front, absorbs 0.8 by direct transitions. With only the radiative loss of a perfect absorber with that gap, a film's efficiency would be 1.6%."]}, "run_times": {"this_property": ["HSE06 single point with band energies (20 atoms, 36 k-points, bands at 1 k-point, spin-polarised): 59 s on 16 vCPUs (AMD EPYC).", "r²SCAN+U single point with independent-particle optics, 2 runs (20 atoms, 180 k-points, spin-polarised): 59 s (1 k-point for the optics, 48 empty bands) and 14 min (75 empty bands) on 16 vCPUs (AMD EPYC).", "Together these used 4.4 vCPU-hours."]}}